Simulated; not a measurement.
{"formula": "LiCaUS4", "space_group": "Imma", "property": "magnetic ground state among collinear orders", "method": {"name": "r²SCAN+rVV10", "program": "dft", "known_error": "On compounds of Ce, Yb and the actinides in our tests, it told rightly whether a magnet has a net moment or is an antiferromagnet in 29 of 41, and gave moments to 30 of 43 that have no magnetic order. Its competing phases and elements may have used any of our builds. Put on one zero, their energies agreed within 0.13 meV per atom in nine of ten, but about one magnetic run in fifty ended in another state."}, "notes": ["The moments are spins alone, and a site's is that within a sphere whose radius is about 0.4 of its atom's shortest bond.", "A label such as S1 counts that element's sites, in the structure's order.", "The values with spin–orbit coupling rest on a further run, with no atom moved and the spins started along c. All the others leave it out. A small change in an actinide's spin doesn't show that the coupling matters little.", "A partly filled 5f shell has several states in r²SCAN, and a calculation can end in one that is up to 0.1 eV per atom above the lowest, with another gap and another ranking of the magnetic orders.", "The moments on uranium are the spins alone, without the orbital moment, which opposes the spin and is usually as large or larger. The real moments on uranium, and their order, may be quite different, or they may vanish.", "r²SCAN puts the filled 5f levels of uranium too high and the empty ones too low, so the real gap may be much wider than r²SCAN's.", "With spin–orbit coupling a gap in r²SCAN+rVV10 is usually too narrow, so it needn't be nearer the real one than the gap without."], "caution": "Some of these results are doubtful; see the notes after them.", "values": {"magnetic_order": "antiferromagnetic", "kind_of_order_is_decided_in_this_method": true, "net_moment_μB_per_formula_unit": 0.0, "site_moments_μB": {"U": [1.18, -1.18], "S1": [0.06, -0.06]}, "with_spin_orbit": {"sizes_of_spin_moments_μB": {"U": 1.08}}, "without_it_on_the_same_k_points": {"sizes_of_spin_moments_μB": {"U": 1.18}}, "list_of_orders": [{"order": "the ground state's order (spins opposed in all of the U–U pairs at 4.03 Å and none at 6.77 Å)", "energy_meV_per_magnetic_atom": -6.4}, {"order": "spins opposed in all of the U–U pairs at 4.03 Å and half at 6.77 Å", "energy_meV_per_magnetic_atom": -5.1}, {"order": "spins opposed in all of the U–U pairs at 4.03 Å and all at 6.77 Å", "energy_meV_per_magnetic_atom": -3.5}, {"order": "spins opposed in half of the U–U pairs at 4.03 Å and half at 6.77 Å", "energy_meV_per_magnetic_atom": -3.5}, {"order": "parallel spins", "energy_meV_per_magnetic_atom": 0}]}, "structure": {"cell": {"a": 7.817, "b": 8.06, "c": 11.057}, "sites": [["Li", "4e", 0, 0.25, 0.645], ["Ca", "4c", 0.25, 0.25, 0.25], ["U", "4a", 0, 0, 0], ["S", "8h", 0, 0.0051, 0.2305], ["S", "8i", 0.2257, 0.25, 0.9959]], "relaxed_in": "r²SCAN+rVV10", "starting_structure": "a calculated one from the Alexandria database"}, "ground_state": {"method": "r²SCAN+rVV10", "program": "dft", "energy_above_hull_meV_per_atom": 61}, "notes_on_the_results": {"notes": ["By their coarse meshes of k-points, the list's energies can be several meV off.", "Spins are opposed in all of the U–U pairs at 4.03 Å. The spins form alternating (010) layers, 4.0 Å apart.", "This is the lowest state found from eight collinear starts. The list's distances and energies, per U, are from rougher runs with fewer k-points, on the structure relaxed from parallel spins. With the full k-points, and relaxed only where that promised a gain, this state lies 6.4 meV per U below parallel spins. Relaxing this order promised next to no gain, so its structure is the one to which the parallel start relaxed. The list leaves out further states, from −1.2 up."]}}